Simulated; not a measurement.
{"property": "hyperfine couplings of a paramagnetic defect, as ESR and ENDOR would see them", "host": "zinc-blende GaAs", "formula": "GaAs", "defect": "Ni on a site of Ga", "symbol": "Ni_Ga", "charge": -2, "spin_S": "1/2", "method": "HSE06 in the plane-wave PAW program VASP 6.6.1 (a patched build), in a supercell at a fixed spin. The starting structure and the spin came from an earlier search over sites, shapes and spins, in r²SCAN and HSE06 in our DFT code.", "no_result": "Its calculation didn't finish. So it has no couplings here, which says nothing of the real defect's.", "run_times": ["an HSE06 relaxation and hyperfine couplings in VASP, with no result as it passed its time limit: 60,004 s on 32 vCPUs (AMD EPYC)."]}